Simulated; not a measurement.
{"formula": "Mg3IrIn", "space_group": "P2_1/m", "property": "Bader charges", "method": {"name": "r²SCAN, with Bader's analysis of the density", "program": "our DFT code", "known_error": "In our tests on over 100 crystals, our DFT code's and VASP's mean charges of an element differed by 0.01 e in the median, and by about 0.3 e at most, in perchlorates, where our DFT code's match a calculation with all the electrons."}, "notes": ["A Bader charge is not an oxidation state: in a salt it's usually smaller, and in an alloy it also counts how the atoms share the space.", "Our own script averages the atoms' charges, and gives any maximum of the density on a bond between two like atoms of a non-metal or metalloid to those atoms.", "Electrons between the atoms, as in an electride, count as an atom's unless the density has a maximum there.", "The values leave out spin–orbit coupling."], "structure": {"cell": {"a": 5.286, "b": 4.606, "c": 7.891, "beta": 107.11}, "sites": [["Mg", "2e", 0.1299, 0.25, 0.0938], ["Mg", "2e", 0.3472, 0.25, 0.4851], ["Mg", "2e", 0.82, 0.25, 0.3414], ["Ir", "2e", 0.8988, 0.25, 0.7059], ["In", "2e", 0.48, 0.25, 0.8668]], "relaxed_in": "r²SCAN", "starting_structure": "a calculated one from the Alexandria database"}, "values": {"mean_charges_e": {"Mg": 1.51, "Ir": -3.83, "In": -0.7}, "mean_basin_volumes_Å3": {"Mg": 6.5, "Ir": 43.8, "In": 28.6}}, "ground_state": {"method": "r²SCAN", "program": "our DFT code", "energy_above_hull_meV_per_atom": 37, "magnetic_order": "none"}, "run_times": {"this_property": ["Our DFT code, r²SCAN single point with Bader charges (10 atoms, 480 k-points): 15 s on 16 vCPUs (AMD EPYC)."]}}